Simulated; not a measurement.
{"material": "amorphous Si₀.₈Ge₀.₂O₂ on 4H-SiC", "family": "amorphous insulators on GaN and silicon carbide", "design": {"channel": "4H-SiC", "host": "Si", "guest": "Ge", "share": 0.2, "nitrogen": 0}, "what": "band alignment of amorphous Si₀.₈Ge₀.₂O₂ on 4H-SiC(0001)", "method": "The line-up is the mean of 10 stacks in r²SCAN, and the insulator's edges are the median of 5 vibrating cells in dielectric-dependent PBE0. All were quenched with the learned potential PET-MAD. The channel's edges are HSE06's, with spin–orbit coupling. The code is our DFT code, but for the channel's lattice and spin–orbit shift and the permittivity, which are VASP's. The interfaces are abrupt, with no interlayer. A stack has a gap if r²SCAN gives it over 0.3 eV at its one k-point. The others are averaged in, and the barriers are unsound if they are the majority. The optical permittivity is from r²SCAN in VASP.", "check_against_measurements": {"summary": "Barriers for holes were compared with 18 photoemission values from three groups, mostly of simple oxides on GaN. A change of insulator within one group's values was 0.63 eV off, against 1.03 eV for predicting no change, but among the metal oxides alone it was hardly better than predicting no change. Barriers for electrons failed the same check (1.6 eV off, no better than no change), and oxynitrides, the interface's own dipole and the other properties are unchecked.", "properties": {"barrier for holes": {"bar": "missed, with an error in a change of 0.63 eV, where 0.5 was allowed and predicting no change gives 1.03", "least_change_taken_as_resolved": "0.65 eV"}}, "failed": {"barrier for electrons": "an error in a change of 1.63 eV, against a bar of 0.50 and 1.60 for predicting no change"}}, "known_limit": "Against 12 measured cases on GaN and SiC, ten of this method's conduction edges were within about 0.8 eV, as often high as low. MgO's was about 3 eV too low, and that of an oxide of Al and Ti 1.5 eV too high. So a change in the barrier for electrons between insulators was no better than predicting none.", "caveats": ["By our own rule, a cell is partly crystallised if its cations' strongest Bragg peak is over half a perfect crystal's. Glassy ones have 0.15 to 0.4 of it, and some lie between.", "The hybrid's gaps of these glasses can miss those of real films by about 2 eV either way. Silica's is 9.9 eV against a measured 8.9 (Afanas'ev and Stesmans, 2000), and MgO's barriers on GaN are 2.3 eV for holes and 0.1 for electrons, against a measured 1.2 and 2.8 (Supardan and colleagues, 2019)."], "against_photoemission": "This very pair wasn't compared. In the check's SiO₂ on 4H-SiC, the insulator's conduction edge over the channel's valence edge is 0.13 eV above one group's measured value, and the barrier for holes is 0.88 eV above one group's measured value. This design may miss by another amount.", "percent_of_stacks_with_a_gap": 60.0, "channel_gap_ev": 3.137, "values": {"electron_barrier_ev": 2.288, "hole_barrier_ev": 3.463, "insulator_gap_ev": 8.888, "density_g_cm3": 2.526, "optical_permittivity": 2.203}, "standard_errors_of_sampling": {"electron_barrier_ev": 0.24, "hole_barrier_ev": 0.25, "insulator_gap_ev": 0.2, "density_g_cm3": 0.039, "optical_permittivity": 0.023}, "partly_crystallised_but_counted_with_the_rest": {"stacks": "0 of 10", "cells_of_the_glass": "0 of 5"}, "definitions": "The barrier for holes is the channel's valence edge less the insulator's, and that for electrons is the insulator's conduction edge less the channel's. By our own rule, the glass's valence edge passes over one filled level for every 20 anions, which in oxides usually puts it 0.2 to 0.7 eV under the highest, and with nitrogen can put it further. Its conduction edge passes over up to as many empty levels that are spread over fewer than ten atoms.", "run_times": ["r²SCAN and HSE06 on the channel's crystal in our DFT code (8 atoms): 8 s on 16 vCPUs (Intel Xeon).", "melt, quench and vibrations of the glass with PET-MAD, 6 runs (120 atoms): 2,476 to 2,564 s each on 4 vCPUs (AMD EPYC).", "r²SCAN relaxation of the glass in our DFT code, 5 runs (120 atoms): 98 to 581 s each on 16 vCPUs (AMD EPYC, Intel Xeon).", "levels of the glass in our DFT code, once with HSE06 and twice with dielectric-dependent PBE0, 5 runs (120 atoms): 268 to 457 s each on 16 vCPUs (AMD EPYC, Intel Xeon).", "r²SCAN relaxation of the glass in our DFT code, with no result: 325 s on 16 vCPUs (AMD EPYC).", "melt and quench of the insulator on the channel with PET-MAD, 10 runs (285 atoms): 797 to 1,622 s each on 16 vCPUs (AMD EPYC, Intel Xeon).", "r²SCAN relaxation of the stack in our DFT code, 10 runs (381 atoms): 174 to 792 s each on 16 vCPUs (AMD EPYC, Intel Xeon)."]}